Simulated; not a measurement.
{"formula": "TaNiRhZn", "space_group": "F-43m", "property": "relaxed structure and formation energy", "method": {"name": "r²SCAN", "program": "dft", "known_error": "On magnetic metals in our tests, it missed measured formation enthalpies by 0.08 eV per atom and volumes by 2% on average. Its competing phases and elements may have used any of our builds. Put on one zero, their energies agreed within 0.13 meV per atom in nine of ten, but about one magnetic run in fifty ended in another state."}, "notes": ["A learned potential took the relaxation's first steps, and DFT finished it. No distortion of lower symmetry was looked for, except any that an order of spins or orbitals brings, so the crystal may be unstable against one.", "The values with spin–orbit coupling rest on a further run, with no atom moved and the spins started along c. All the others leave it out.", "The hull is built from a list of measured and predicted phases of these elements, in the same method. Most of those were relaxed by a learned potential and then loosely by DFT, which in a few left the potential's cell as it was.", "In our tests the cohesive energies of 22 transition metals missed by 0.4 eV per atom on average, and a compound carries its elements' errors in proportion.", "The formation energy is relative to bcc Ta, ferromagnetic fcc Ni, fcc Rh and hcp Zn.", "Our list of phases has no other structure of this formula, so none was compared.", "r²SCAN can give a metal moments that are too large, or that the real one lacks, and can choose the wrong order."], "caution": "Some of these results are doubtful; see the notes after them.", "values": {"formation_energy_eV_per_atom": -0.382, "energy_above_hull_meV_per_atom": 84, "cohesive_energy_eV_per_atom": 5.26, "band_gap_eV": 0.0, "states_at_fermi_level_per_eV_per_atom": 0.21, "unenhanced_sommerfeld_coefficient_mJ_per_K2_per_mol_of_atoms": 0.5, "density_g_per_cm3": 12.22, "volume_Å3_per_atom": 13.86, "magnetic_order": "antiferromagnetic", "kind_of_order_is_decided_in_this_method": true, "net_moment_μB_per_formula_unit": 0.0, "formation_energy_with_spin_orbit_eV_per_atom": -0.385, "band_gap_with_spin_orbit_eV": 0.0, "states_at_fermi_level_with_spin_orbit_per_eV_per_atom": 0.23, "dimensions_of_bonding": 3, "is_polar": false, "nearest_neighbours_Å": {"Ni–Zn": 2.62, "Ta–Ni": 2.62, "Ta–Rh": 2.62}, "neighbours": {"Ta": "4 Ni at 2.62 Å, 4 Rh at 2.62 Å and 6 Zn at 3.03 Å", "Ni": "4 Zn at 2.62 Å, 4 Ta at 2.62 Å and 6 Rh at 3.03 Å", "Rh": "4 Ta at 2.62 Å, 4 Zn at 2.62 Å and 6 Ni at 3.03 Å", "Zn": "4 Ni at 2.62 Å, 4 Rh at 2.62 Å and 6 Ta at 3.03 Å"}, "lowest_mixture_of_other_formulas": [{"formula": "TaRh2Zn", "space_group": "I4/mmm", "share_of_atoms": 0.5, "formation_energy_eV_per_atom": -0.652, "structure_is_from": "OQMD"}, {"formula": "TaNi3", "space_group": "I4/mmm", "share_of_atoms": 0.25, "formation_energy_eV_per_atom": -0.341, "structure_is_from": "the Materials Project"}, {"formula": "TaZn2", "space_group": "P6_3/mmc", "share_of_atoms": 0.15, "formation_energy_eV_per_atom": -0.16, "structure_is_from": "the Materials Project"}, {"formula": "TaNi5Zn2", "space_group": "I4/mmm", "share_of_atoms": 0.1, "formation_energy_eV_per_atom": -0.304, "structure_is_from": "Alexandria"}], "energy_above_that_mixture_meV_per_atom": 84}, "structure": {"cell": {"a": 6.053}, "sites": [["Ta", "4a", 0, 0, 0], ["Ni", "4c", 0.25, 0.25, 0.25], ["Rh", "4d", 0.75, 0.75, 0.75], ["Zn", "4b", 0.5, 0.5, 0.5]], "relaxed_in": "r²SCAN", "before_relaxation": {"source": "a calculated one from the Open Quantum Materials Database", "space_group": "F-43m", "cell": {"a": 6.118}, "sites": [["Ta", "4a", 0, 0, 0], ["Ni", "4c", 0.25, 0.25, 0.25], ["Rh", "4d", 0.75, 0.75, 0.75], ["Zn", "4b", 0.5, 0.5, 0.5]]}}, "notes_on_the_results": {"notes": ["The states at the Fermi level are averaged over about 0.1 eV. Its bands overlap so little that this average may be what gives it most of them, so they and the Sommerfeld coefficient are only rough.", "It has no gap, as the valence and conduction bands overlap, by at least 0.04 eV.", "With spin–orbit coupling it has no gap, as the valence and conduction bands overlap by at least 0.15 eV. Without it there is none, as they overlap by at least 0.04 eV. The two overlaps come from different k-points, so a change in them needn't all be the coupling's."]}, "run_times": {"relaxation_and_ground_state": ["The learned potential PET-OMat, first guess at the structure, which DFT may not use (4 atoms): 11 s on 4 vCPUs (Intel Xeon).", "r²SCAN single point, 10 runs: from 7 s (4 atoms, 8×8×8 k-mesh, light settings) to 17 s (8 atoms, 256 k-points, spin-polarised, light settings) on 4 vCPUs (Intel Xeon), summing to 1.9 min.", "r²SCAN single point (8 atoms, 2,048 k-points, spin-polarised): 32 s on 16 vCPUs (Intel Xeon).", "r²SCAN relaxation, 3 runs (4 atoms): from 6 s (9×9×9 k-mesh, 2 steps) to 19 s (16×16×16 k-mesh, 3 steps) on 4 vCPUs (Intel Xeon), summing to 32 s.", "r²SCAN single point with band energies, 3 runs (8 atoms, 2,048 k-points, spin-polarised): from 33 s (bands at 23 k-points) to 73 s (bands at 213 k-points) on 16 vCPUs (Intel Xeon), summing to 2.7 min.", "r²SCAN single point with density of states (8 atoms, 196 k-points, 1,568-point k-mesh for the density of states, spin-polarised): 21 s on 16 vCPUs (Intel Xeon).", "r²SCAN+SOC single point with density of states (8 atoms, 196 k-points, 1,568-point k-mesh for the density of states): 89 s on 16 vCPUs (Intel Xeon).", "r²SCAN+SOC single point with band energies (8 atoms, 196 k-points, bands at 11 k-points): 50 s on 16 vCPUs (Intel Xeon).", "Together these used 1.8 vCPU-hours."]}}